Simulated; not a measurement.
{"material": "amorphous Ge₃₂Sb₂₉Te₂₉Se₁₀", "nominal_atomic_percent": {"Ge": 32.0, "Sb": 29.0, "Se": 10.0, "Te": 29.0}, "how_its_cells_were_made": "A learned potential (a NEP) cooled 6 melts of about 100 atoms (starting temperature 1200 K) at 0.7 K/ps, under 0.3 GPa, and another, PET-MAD, annealed them. VASP, in r²SCAN+rVV10 without spin, then relaxed each glass's atoms and volume at 0 K. The melts were cooled under a load, which was chosen to bring six trial glasses near their measured densities. So fast a quench leaves more disorder than a real glass has, and the composition may really crystallise or unmix.", "cell": "Number 6 of 6. One cell's values scatter about the glass's.", "atoms_in_the_cell": {"Ge": 33, "Sb": 30, "Se": 10, "Te": 30}, "structure": {"method": "A learned potential's quench, last relaxed in r²SCAN+rVV10 by our DFT code.", "cubic_cell_side_angstrom": 14.637, "positions_angstrom": {"Ge": [[12.82, 6.79, 5.36], [0.6, 10.4, 4.1], [0.11, 12.34, 7.3], [8.75, 10.35, 8.33], [8.83, 2.6, 13.8], [3.35, 3.7, 4.68], [11.55, 4.03, 2.45], [0.41, 13.73, 13.68], [9.04, 9.45, 10.71], [13.26, 2.89, 3.9], [0.07, 1.44, 2.39], [8.22, 3.56, 11.4], [6.45, 11.54, 8.19], [5.84, 7.58, 12.4], [3.62, 3.9, 2.15], [11.68, 12.22, 3.5], [7.41, 13.06, 4.44], [14.22, 9.86, 7.37], [2.88, 7.29, 13.96], [8.14, 7.33, 11.58], [8.32, 13.87, 0.8], [8.48, 0.29, 3.07], [9.95, 1.01, 8.86], [1.55, 2.99, 1.05], [5.79, 4.21, 11.31], [1.46, 0.08, 3.97], [14.62, 4.83, 0.54], [12.26, 2.73, 6.23], [4.81, 4.04, 7.78], [1.24, 12.53, 5.13], [4.61, 5.52, 13.12], [1.33, 0.97, 9.67], [3.62, 12.44, 5.73]], "Sb": [[5.88, 9.24, 14.61], [2.38, 4.39, 11.63], [3.37, 10.28, 13.11], [4.87, 8.5, 2.66], [2.78, 7.23, 9.92], [4.68, 9.32, 10.69], [0.38, 11.35, 12.45], [3.86, 0.03, 7.26], [14.57, 6.85, 2.34], [11.61, 8.94, 7.53], [8.63, 8.4, 0.9], [2.62, 5.64, 7.44], [13.16, 6.39, 8.49], [7.55, 13.87, 11.29], [4.94, 12.31, 3.39], [3.99, 0.41, 2.9], [2.58, 2.06, 13.4], [2.9, 6.52, 1.94], [8.91, 5.59, 9.69], [11.03, 11.77, 13.73], [7.17, 2.62, 3.56], [9.8, 8.86, 5.15], [4.25, 13.13, 13.02], [13.05, 0.22, 0.61], [11.73, 9.16, 10.86], [14.24, 10.19, 0.41], [6.15, 12.34, 0.38], [13.52, 1.42, 8.33], [10.02, 1.23, 6.16], [5.8, 4.37, 0.63]], "Se": [[13.58, 12.49, 1.74], [2.49, 13.8, 0.28], [11.67, 2.04, 10.15], [4.87, 1.56, 5.13], [0.49, 1.06, 12.11], [5.47, 12.78, 10.05], [5.85, 5.71, 9.36], [1.14, 8.79, 5.82], [11.46, 4.98, 6.69], [12.99, 9.82, 3.67]], "Te": [[0.38, 8.74, 9.7], [11.09, 0.52, 3.07], [7.28, 6.99, 2.94], [9.68, 13.12, 9.57], [9.93, 0.12, 13.48], [2.18, 10.38, 2.03], [9.06, 6.25, 13.77], [0.51, 4.19, 9.23], [11.5, 6.62, 2.87], [11.72, 8.97, 13.79], [4.97, 5.76, 5.44], [12.46, 13.57, 7.25], [7.54, 1.74, 9.54], [1.39, 1.47, 6.21], [11.61, 6.04, 10.86], [12.53, 12.2, 11.12], [8.42, 11.14, 12.63], [8.3, 3.45, 5.97], [9.39, 11.65, 5.61], [9.0, 3.98, 1.89], [6.85, 13.89, 6.91], [4.12, 2.39, 10.3], [8.0, 8.02, 7.13], [0.51, 6.33, 13.11], [1.71, 12.94, 9.3], [4.37, 10.35, 7.08], [9.55, 11.65, 1.78], [12.35, 3.66, 14.59], [6.3, 1.77, 14.24], [0.2, 4.99, 4.52]]}}, "density": {"method": "The volume that VASP's r²SCAN+rVV10 gave after the learned potential's quench.", "known_error": "It was about 4% under the measured density in 32 chalcogenide glasses and films.", "g_per_cm3": 5.65}, "thermal_conductivity": {"method": "Calculated by the harmonic theory of Allen and Feldman, in r²SCAN+rVV10 without spin, by our plane-wave PAW DFT code. That relaxed the cell's atoms again at its volume, to 0.003 eV/Å, and found its force constants by perturbation theory, at 300 eV and Γ. They were interpolated to 4×4×4 wavevectors. The long-ranged forces of the Born charges are left out in this cell, where the filled and empty levels at that k-point, which may be a defect's, lie within 0.5 eV, and the levels there are smeared by 0.05 eV. A mode's diffusivity sums its couplings to the others by the heat flux, and we gave that sum's delta function a Gaussian's standard deviation of 0.32 meV, which is four spacings of the lower half of the modes. The modes have Bose–Einstein statistics, and the structure is frozen at every temperature. Anharmonicity, the long free paths of sound waves, any electrons' heat and a film's interfaces are left out.", "known_error": "It usually reads low, and it failed its check on changes. For about 35 chalcogenide glasses and films at room temperature, it gave a median of about 0.75 of the measured value, and 0.6 to 1.15 for eight in ten. Most bulk selenides read about 0.7, as did Ge₂Sb₂Te₅, the best-measured film, while one laboratory's films and two Te-rich glasses mostly read high. It followed the changes among bulk Ge–Ga–Se glasses, but among like tellurides it did worse than assuming none. Other temperatures are unchecked, and many such glasses soften or crystallise below 600 K.", "at_300_k_w_per_m_k": 0.165, "along_x_y_and_z_at_300_k_w_per_m_k": [0.175, 0.152, 0.168], "by_temperature_w_per_m_k": {"100 K": 0.153, "150 K": 0.16, "200 K": 0.163, "250 K": 0.164, "300 K": 0.165, "400 K": 0.166, "500 K": 0.166, "600 K": 0.166}, "notes_on_the_results": {"cautions": ["It had an imaginary mode of 5.0 cm⁻¹ at Γ, and was pushed along that and relaxed again."]}}, "run_times": ["r²SCAN+rVV10 relaxation, perturbation theory and Allen–Feldman sums in our DFT code (103 atoms): 2,092 s on 16 vCPUs (AMD EPYC)."]}